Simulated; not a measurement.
{"material": "amorphous SiO₂/largely crystalline HfO₂ with an oxide layer of 50% Ge and 50% Lu, at 10.9×10¹⁴ cations/cm²", "family": "thinner and thicker dipole layers between amorphous silica and largely crystalline hafnia", "design": {"dopant": "Ge", "codopant": "Lu", "share": 50, "cations": 12}, "added_cations_1e14_per_cm2": {"Ge": 5.44, "Lu": 5.44}, "method": "Learned potentials made this structure. NEP89 quenched the two films, and PET-MAD relaxed them, and then, with every mass set to 25 u, melted the middle of the stack at 5000 K, held it at 3200 K for 4.5 ps, cooled it to 1400 K in 9 ps and then to 100 K, and relaxed it. r²SCAN at 500 eV (PAW, Γ point, dipole correction) then relaxed it for up to 12 steps, towards 0.12 eV/Å. Atoms tagged 0 stayed where the potentials put them, and those tagged 2 moved as one body. The undoped stacks' and crystalline oxides' values were calculated beforehand in the DFT code, with the same PAW files. A threshold shift is the vacuum step of a blank, which is the same stack with a layer of HfO₂, less this stack's. The blank's layer has as many cations as this one. What HSE06 adds to the blank is taken from a blank with eight. No cell was tested for whether bonds still join the silica to the hafnia.", "check_against_measurements": "At this dose the method failed its check. With La, Al and Y, mean shifts from the blank were 0.37 V off, where predicting no shift gives 0.29, though the three came out in the measured order. From the stack with no layer, which wasn't the check's zero, they were 0.20 V off. The measured values were interpolated or scaled from other doses, and the other elements and quantities are unchecked at this one. No measured shift was compared for Ge. No measured shift was compared for Lu.", "limits": "There is no silicon channel, gate metal or fixed charge, and the layer was put at the interface by hand. The potentials have no explicit long-range electrostatics. PET-MAD's energies favour large dipoles more than r²SCAN's do, so it probably exaggerates differences between layers. The slab's free faces can set its gap. The melt's height is fixed by an assumed volume for each oxide, which the added thickness mostly repeats.", "note": "This is one small glass. Its step scatters from glass to glass by 0.6 to 1.2 V, depending on the layer, so only the mean of many is a prediction. A state's shares are as the DFT code divides it among the atoms, and another division would give other shares.", "zero_of_the_shifts": "The blank only adds HfO₂ to HfO₂, which should shift nothing, yet its vacuum step lies 0.41 ± 0.05 V from that of the stack with no layer, for an unknown cause. So the zero of these shifts is unsure by about that much, and those from the blank were mostly more negative than the measured ones. This layer's mean shift is negative from the blank and positive from the stack with no layer, so the calculation doesn't show which way it moves a threshold.", "threshold_shift_of_all_cells_V": {"mean": -0.181, "standard_error": 0.082, "cells": 127, "mean_from_the_stack_with_no_layer": 0.219}, "r2SCAN": {"vacuum_step_hafnia_less_silica_eV": -0.696, "slab_gap_eV": 4.048, "highest_filled_state_shares": {"O": 0.95, "Si": 0.0, "Hf": 0.04, "Lu": 0.01, "Ge": 0.0}, "lowest_empty_state_shares": {"O": 0.6, "Si": 0.02, "Hf": 0.12, "Lu": 0.06, "Ge": 0.19}, "threshold_shift_V": -0.853, "largest_force_left_eV_per_angstrom": 0.039, "dopants": {"Ge": {"effective_coordination_number": 4.06, "oxygen_bond_angstrom": 1.765, "share_of_its_oxygens_on_Si": 0.0, "share_of_its_oxygens_on_Hf": 0.57}, "Lu": {"effective_coordination_number": 5.2, "oxygen_bond_angstrom": 2.21, "share_of_its_oxygens_on_Si": 0.15, "share_of_its_oxygens_on_Hf": 0.52}}, "Si_O_Si_bridges": 47, "oxygens_on_one_Si": 2, "O_O_bonds": 0}, "structure_from_the_learned_potentials": {"cell_angstrom": [10.5, 10.5, 31.0], "elements": "O Si O Si O O O Si O O Si Si O O Si Si O Si O Si O O O O O O Si O O Si Si O Si O O O O O O O O O Si O Si Si Si Si O O O O O O O O Si Si O O O O Si Si O O Si O O O O Si O O Hf O Hf O O O O O O O Hf Hf O Hf O O O O O O O O O O O Hf O Hf O O O Hf Hf O Hf O Hf O O O O Hf O O O O O Hf Hf Hf O Hf O Hf O O O O O Hf Hf O Hf Hf Hf O Hf O Hf O O O O Lu Lu Lu O O O O Ge Lu O Ge O O O O Ge O Ge O Lu O O O Ge Ge O Lu O O O", "tags": "100110101110011100010110001110011100100000011001011110001000101100111110121121111111111222122111222222212111222122212121222111112221211222211122111111111111111111111111111111111", "positions_angstrom": [[6.636, 1.509, 12.518], [8.084, 5.656, 6.924], [2.458, 1.23, 8.12], [0.644, 1.601, 12.256], [4.135, 6.138, 10.239], [4.621, 7.228, 5.829], [2.457, 3.163, 10.163], [8.967, 0.831, 7.508], [3.994, 7.403, 12.533], [5.806, 8.113, 10.744], [2.966, 3.324, 11.697], [7.81, 8.662, 7.126], [7.625, 8.585, 8.759], [8.083, 6.394, 10.945], [3.204, 6.358, 11.553], [6.6, 9.184, 9.851], [8.011, 5.58, 8.552], [2.859, 3.557, 6.091], [8.404, 7.239, 6.597], [7.344, 5.534, 12.132], [5.014, 1.647, 7.567], [10.27, 8.315, 13.914], [9.904, 2.651, 12.361], [6.356, 9.006, 6.494], [0.539, 3.223, 8.289], [4.599, 8.04, 8.292], [5.962, 2.664, 11.543], [9.516, 4.393, 10.554], [6.45, 6.658, 12.881], [5.016, 5.669, 6.243], [3.93, 6.607, 8.719], [7.404, 10.091, 10.946], [1.246, 7.378, 9.559], [3.054, 4.875, 12.169], [9.648, 1.973, 6.56], [4.716, 5.544, 7.821], [0.857, 0.916, 10.783], [10.43, 6.488, 9.276], [6.643, 5.344, 6.159], [5.637, 10.237, 9.082], [2.336, 6.854, 8.476], [2.965, 3.714, 7.702], [6.07, 1.26, 8.714], [6.544, 4.178, 11.712], [5.526, 7.891, 12.328], [10.417, 3.417, 6.77], [4.815, 8.59, 6.763], [9.89, 9.575, 12.971], [9.85, 0.458, 8.803], [9.888, 9.409, 11.336], [5.738, 1.919, 19.455], [1.955, 2.451, 12.602], [1.841, 7.088, 11.051], [3.967, 4.629, 5.496], [7.546, 1.38, 8.066], [0.984, 8.976, 9.368], [7.03, 10.436, 12.476], [3.644, 0.997, 6.978], [3.87, 9.921, 6.548], [9.304, 4.615, 6.539], [4.409, 2.669, 11.897], [1.226, 3.705, 5.787], [9.052, 5.752, 9.783], [9.844, 4.266, 12.151], [8.76, 9.914, 6.72], [3.258, 1.998, 5.731], [0.102, 10.18, 10.03], [7.391, 3.845, 18.486], [6.099, 2.231, 9.996], [8.558, 4.938, 13.072], [0.344, 0.37, 13.279], [2.073, 2.758, 8.655], [1.469, 5.31, 21.58], [3.252, 9.193, 23.682], [1.41, 4.105, 19.907], [8.493, 7.78, 21.771], [1.5, 8.078, 23.968], [1.561, 0.161, 21.739], [2.686, 9.776, 14.785], [1.455, 2.717, 21.827], [2.374, 6.065, 19.374], [0.008, 7.79, 20.048], [5.023, 2.564, 21.888], [1.29, 8.864, 18.106], [3.156, 1.563, 21.386], [6.866, 6.341, 21.399], [7.179, 7.015, 19.527], [10.25, 0.165, 25.07], [8.499, 4.263, 25.496], [4.998, 4.262, 25.504], [3.3, 3.132, 19.911], [8.502, 1.457, 25.445], [1.502, 9.517, 25.494], [4.637, 0.098, 21.481], [0.277, 2.409, 19.626], [1.656, 7.873, 21.872], [10.249, 9.193, 23.681], [8.499, 9.515, 25.496], [4.999, 6.706, 25.447], [3.251, 5.413, 25.072], [10.247, 1.416, 23.486], [3.252, 0.162, 25.073], [1.497, 6.707, 25.439], [6.818, 9.813, 20.605], [1.496, 1.458, 25.443], [10.376, 1.379, 21.316], [10.097, 6.29, 21.402], [8.412, 1.927, 21.592], [6.75, 0.163, 25.073], [3.252, 3.943, 23.682], [8.498, 2.827, 23.97], [10.266, 5.326, 19.487], [6.746, 3.944, 23.683], [3.252, 1.416, 23.49], [5.0, 9.514, 25.5], [3.182, 6.558, 21.204], [6.744, 6.667, 23.491], [4.386, 7.826, 16.694], [6.747, 9.194, 23.68], [2.322, 1.282, 16.937], [10.25, 6.665, 23.486], [8.498, 8.078, 23.97], [6.748, 5.412, 25.074], [4.036, 1.252, 18.281], [8.424, 5.165, 21.542], [7.772, 5.947, 17.802], [5.007, 9.811, 18.775], [1.555, 9.228, 20.305], [1.503, 4.265, 25.496], [3.251, 6.666, 23.489], [5.003, 1.457, 25.449], [8.427, 0.728, 18.298], [8.501, 6.704, 25.44], [0.649, 6.842, 18.238], [5.182, 3.948, 19.254], [10.251, 3.941, 23.681], [5.0, 8.076, 23.972], [1.502, 2.827, 23.969], [10.251, 5.413, 25.07], [5.048, 5.341, 20.818], [6.514, 1.253, 21.315], [7.011, 9.105, 16.852], [4.999, 2.826, 23.973], [6.748, 1.418, 23.489], [10.209, 10.315, 20.005], [4.309, 3.138, 17.583], [2.652, 0.558, 19.544], [8.129, 0.068, 15.908], [2.936, 3.74, 15.965], [8.54, 8.794, 19.616], [10.137, 10.313, 16.251], [3.654, 2.206, 14.721], [3.467, 8.357, 20.153], [1.422, 4.244, 17.728], [7.942, 2.335, 17.724], [10.269, 6.012, 14.532], [0.825, 4.086, 15.167], [5.065, 9.169, 20.548], [9.244, 5.165, 16.492], [5.208, 7.81, 21.768], [5.907, 9.346, 13.01], [0.917, 6.841, 16.184], [5.137, 6.223, 16.446], [5.495, 5.559, 18.064], [3.243, 0.732, 15.428], [7.182, 1.9, 16.236], [0.294, 0.788, 18.066], [6.85, 6.402, 16.109], [8.34, 10.142, 13.461], [9.699, 2.525, 17.127], [5.341, 9.189, 17.151], [0.015, 3.988, 16.7], [0.479, 5.206, 12.718], [1.089, 8.904, 15.791], [4.082, 5.354, 15.455], [4.671, 0.236, 16.508], [9.162, 7.426, 17.903]]}, "structure_after_r2SCAN": {"cell_angstrom": [10.5, 10.5, 31.0], "elements": "O Si O Si O O O Si O O Si Si O O Si Si O Si O Si O O O O O O Si O O Si Si O Si O O O O O O O O O Si O Si Si Si Si O O O O O O O O Si Si O O O O Si Si O O Si O O O O Si O O Hf O Hf O O O O O O O Hf Hf O Hf O O O O O O O O O O O Hf O Hf O O O Hf Hf O Hf O Hf O O O O Hf O O O O O Hf Hf Hf O Hf O Hf O O O O O Hf Hf O Hf Hf Hf O Hf O Hf O O O O Lu Lu Lu O O O O Ge Lu O Ge O O O O Ge O Ge O Lu O O O Ge Ge O Lu O O O", "tags": "100110101110011100010110001110011100100000011001011110001000101100111110121121111111111222122111222222212111222122212121222111112221211222211122111111111111111111111111111111111", "positions_angstrom": [[6.622, 1.529, 12.5], [8.084, 5.656, 6.924], [2.458, 1.23, 8.12], [0.668, 1.62, 12.209], [4.147, 6.129, 10.232], [4.621, 7.228, 5.829], [2.422, 3.208, 10.155], [8.967, 0.831, 7.508], [4.007, 7.426, 12.512], [5.819, 8.112, 10.732], [2.973, 3.348, 11.68], [7.81, 8.662, 7.126], [7.625, 8.585, 8.759], [8.112, 6.409, 10.949], [3.223, 6.368, 11.546], [6.606, 9.19, 9.849], [8.011, 5.58, 8.552], [2.859, 3.557, 6.091], [8.404, 7.239, 6.597], [7.358, 5.538, 12.127], [5.014, 1.647, 7.567], [10.328, 8.371, 13.808], [9.922, 2.654, 12.318], [6.356, 9.006, 6.494], [0.539, 3.223, 8.289], [4.599, 8.04, 8.292], [5.972, 2.688, 11.515], [9.454, 4.347, 10.489], [6.467, 6.672, 12.861], [5.016, 5.669, 6.243], [3.93, 6.607, 8.719], [7.404, 10.115, 10.926], [1.248, 7.38, 9.56], [3.075, 4.891, 12.184], [9.648, 1.973, 6.56], [4.716, 5.544, 7.821], [0.892, 0.926, 10.743], [10.43, 6.488, 9.276], [6.643, 5.344, 6.159], [5.637, 10.237, 9.082], [2.336, 6.854, 8.476], [2.965, 3.714, 7.702], [6.07, 1.26, 8.714], [6.543, 4.2, 11.684], [5.542, 7.902, 12.318], [10.417, 3.417, 6.77], [4.815, 8.59, 6.763], [9.891, 9.623, 12.902], [9.85, 0.458, 8.803], [9.869, 9.438, 11.283], [6.005, 2.146, 19.154], [1.977, 2.454, 12.579], [1.867, 7.11, 11.042], [3.967, 4.629, 5.496], [7.546, 1.38, 8.066], [0.984, 8.976, 9.368], [7.028, 10.462, 12.452], [3.644, 0.997, 6.978], [3.87, 9.921, 6.548], [9.304, 4.615, 6.539], [4.409, 2.677, 11.787], [1.226, 3.705, 5.787], [9.051, 5.751, 9.777], [9.827, 4.262, 12.08], [8.76, 9.914, 6.72], [3.258, 1.998, 5.731], [0.119, 10.193, 10.008], [7.637, 4.097, 18.267], [6.134, 2.246, 9.974], [8.576, 4.914, 13.034], [0.359, 0.394, 13.226], [2.073, 2.758, 8.655], [1.742, 5.505, 21.317], [3.505, 9.395, 23.398], [1.672, 4.288, 19.663], [8.75, 8.002, 21.48], [1.753, 8.28, 23.684], [1.806, 0.354, 21.475], [2.86, 10.008, 14.523], [1.706, 2.917, 21.542], [2.654, 6.243, 19.109], [0.258, 7.995, 19.748], [5.273, 2.76, 21.6], [1.59, 9.028, 17.829], [3.401, 1.761, 21.114], [7.142, 6.558, 21.123], [7.449, 7.218, 19.244], [10.504, 0.368, 24.786], [8.752, 4.465, 25.212], [5.251, 4.464, 25.22], [3.557, 3.304, 19.617], [8.755, 1.659, 25.161], [1.756, 9.719, 25.21], [4.883, 0.309, 21.196], [0.511, 2.618, 19.367], [1.875, 8.057, 21.589], [10.503, 9.395, 23.397], [8.752, 9.717, 25.212], [5.253, 6.908, 25.163], [3.505, 5.615, 24.788], [10.5, 1.618, 23.202], [3.505, 0.364, 24.789], [1.75, 6.909, 25.155], [7.056, 10.018, 20.308], [1.749, 1.66, 25.159], [10.618, 1.574, 21.042], [10.369, 6.52, 21.126], [8.661, 2.124, 21.319], [7.004, 0.366, 24.789], [3.506, 4.145, 23.398], [8.752, 3.029, 23.686], [10.543, 5.524, 19.235], [6.999, 4.146, 23.399], [3.505, 1.618, 23.206], [5.254, 9.716, 25.216], [3.447, 6.75, 20.936], [6.998, 6.869, 23.207], [4.662, 8.055, 16.342], [7.001, 9.397, 23.396], [2.566, 1.491, 16.675], [10.503, 6.867, 23.202], [8.752, 8.28, 23.686], [7.002, 5.614, 24.79], [4.27, 1.487, 18.023], [8.696, 5.394, 21.275], [8.031, 6.174, 17.528], [5.181, 10.028, 18.517], [1.805, 9.421, 20.041], [1.756, 4.467, 25.212], [3.505, 6.868, 23.205], [5.257, 1.659, 25.165], [8.65, 0.944, 18.102], [8.755, 6.906, 25.156], [0.946, 7.013, 17.982], [5.428, 4.186, 18.954], [10.504, 4.143, 23.397], [5.253, 8.278, 23.688], [1.755, 3.029, 23.685], [10.504, 5.615, 24.786], [5.307, 5.557, 20.537], [6.761, 1.462, 21.02], [7.262, 9.292, 16.766], [5.252, 3.028, 23.689], [7.002, 1.62, 23.205], [10.466, 10.512, 19.73], [4.548, 3.375, 17.303], [2.872, 0.769, 19.264], [8.349, 0.285, 15.805], [3.199, 3.977, 15.697], [8.785, 9.022, 19.284], [10.358, 10.47, 16.092], [3.915, 2.419, 14.479], [3.708, 8.553, 19.906], [1.684, 4.432, 17.484], [8.164, 2.558, 17.535], [10.432, 6.141, 14.37], [1.067, 4.236, 14.936], [5.308, 9.373, 20.278], [9.483, 5.3, 16.272], [5.469, 8.021, 21.497], [5.926, 9.36, 12.99], [1.188, 6.984, 15.93], [5.418, 6.447, 16.134], [5.724, 5.806, 17.764], [3.48, 0.94, 15.168], [7.392, 2.138, 16.051], [0.591, 1.0, 17.828], [7.134, 6.614, 15.806], [8.366, 10.189, 13.402], [9.929, 2.69, 16.892], [5.566, 9.405, 16.914], [0.274, 4.134, 16.476], [0.472, 5.25, 12.518], [1.304, 9.074, 15.573], [4.354, 5.583, 15.145], [4.92, 0.444, 16.231], [9.445, 7.612, 17.602]]}, "run_times": ["melt and quench of 2 cells with the learned potential PET-MAD, 64 runs (177 atoms): 4,263 to 6,006 s each on 4 vCPUs (AMD EPYC).", "r²SCAN relaxation, 127 runs (177 atoms): 154 to 1,325 s each on 16 vCPUs (AMD EPYC, Intel Xeon).", "HSE06 single point, 4 runs (177 atoms): 616 to 988 s each on 16 vCPUs (AMD EPYC, Intel Xeon).", "r²SCAN relaxation (177 atoms): 655 s on 16 vCPUs (Intel Xeon)."]}